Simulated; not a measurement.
{"material": "amorphous SiO₂ on InAs", "family": "amorphous insulators on silicon, germanium and other cubic channels", "design": {"channel": "InAs", "host": "Si", "guest": "Si", "share": 0.4, "nitrogen": 0}, "what": "one periodic stack of amorphous SiO₂ and InAs(001), with two interfaces", "formula": "In48As40O126Si57", "method": "A stack is periodic, with two abrupt interfaces on InAs(001), and has no native oxide, interlayer, hydrogen or fixed charge. Both of the channel's faces end in In. The insulator has just enough extra anions to take the electrons of the faces' cut bonds. The insulator was melted and quenched between the faces by the learned potential PET-MAD, with every mass set to 25 u, under restraints that keep the channel whole, its back bonds free of anions, the anions apart and the film unpolarised. Then r²SCAN relaxed it for up to about eight steps at one k-point, with the channel's inner planes held, and lined up the two sides by the potentials at their atoms. The insulator's edges are medians over 6 cells of the glass alone, which PET-MAD quenched and r²SCAN relaxed. They are from PBE0 with 1/ε∞ of exact exchange, in one snapshot of PET-MAD's zero-point and 300 K vibrations. The channel's edges are HSE06's at r²SCAN's lattice, with the valence edge raised as spin–orbit coupling raises r²SCAN's. The code is our DFT code, but for the channel's lattice and spin–orbit shift and the glass's ε∞, which are VASP's.", "check_against_measurements": {"summary": "This method failed its check, against internal photoemission from one group on 12 channels and photoemission from seven groups on silicon. Between channels, a change in the insulator's conduction edge over the channel's valence edge was 0.68 eV off (root mean square), where 0.5 was allowed and predicting no change gives 0.70. A change of insulator was 0.69 eV off for electrons, against 0.64, and 0.87 for holes, against 0.92. Without silica, both were about twice as far off as predicting no change. Against internal photoemission, the conduction edges of insulators other than silica lay 0.5 eV too low on silicon, on average, and 0.5 eV too high on germanium. Barriers for holes were 0.7 eV too high on average, and Al₂O₃'s and HfO₂'s on silicon 0.9 to 2.3 eV too high. Nine of the alloy channels weren't compared, SiGe among them. The channel's gap, which the barrier for electrons subtracts, is unchecked, as are the density, the permittivity and the bonds.", "properties": {}}, "caveats": ["The potential feels no long-range field, and it sets where the ions near the interface end up, and so the interface's dipole. Melting eight pairs again in r²SCAN moved their mean barriers by up to 0.7 eV, and the standard errors leave that out.", "A stack has a gap if r²SCAN gives it over 0.3 eV at its one k-point. The others are averaged in, and the mean is unsound if they are the majority.", "By our own rule, a cell is partly crystallised if its cations' strongest Bragg peak is over half a perfect crystal's. Glassy ones have 0.15 to 0.4 of it, and some lie between.", "The hybrid's gaps of these glasses can miss those of real films by about 2 eV either way. Silica's is 9.9 eV against a measured 8.9 (Afanas'ev and Stesmans, 2000)."], "this_stack": {"electron_barrier_ev": 5.168, "hole_barrier_ev": 4.426, "r2scan_gap_at_one_k_point_ev": 1.217}, "mean_of_all_stacks": {"electron_barrier_ev": 5.046, "hole_barrier_ev": 4.548, "percent_with_a_gap": 100.0}, "partly_crystallised": false, "strongest_bragg_peak_of_the_cations": 0.157, "mean_atom_of_the_channel_faces": {"bonds_to_insulator_anions": 2.438, "bonds_to_insulator_cations": 0.25, "bonds_along_the_face": 0.0, "share_with_under_four_bonds": 0.0}, "largest_force_left_ev_angstrom": 0.119, "quench_ps": 13.8, "structure_from_learned_potential": {"lattice_angstrom": [[12.219, 0.0, 0.0], [0.0, 12.219, 0.0], [0.0, 0.0, 34.018]], "sites_fractional": [["In", 0.9961, 0.9979, 0.4404], ["In", 0.2107, 0.2347, 0.4709], ["In", 0.0361, 0.5108, 0.434], ["In", 0.2353, 0.7363, 0.4577], ["In", 0.459, 0.98, 0.4413], ["In", 0.7558, 0.2801, 0.442], ["In", 0.5395, 0.5312, 0.4492], ["In", 0.7642, 0.7654, 0.4472], ["As", 0.1416, 0.3498, 0.4043], ["As", 0.3517, 0.1334, 0.4057], ["As", 0.1377, 0.873, 0.4036], ["As", 0.3774, 0.6292, 0.4096], ["As", 0.6202, 0.3866, 0.3987], ["As", 0.8677, 0.1294, 0.4021], ["As", 0.6208, 0.8709, 0.4026], ["As", 0.8843, 0.6344, 0.402], ["In", 0.0005, 0.2479, 0.3583], ["In", 0.2523, 0.0032, 0.3577], ["In", 0.008, 0.7593, 0.3575], ["In", 0.2574, 0.498, 0.3616], ["In", 0.4912, 0.2429, 0.3599], ["In", 0.7452, 0.9978, 0.3587], ["In", 0.4979, 0.7451, 0.3589], ["In", 0.756, 0.5056, 0.3576], ["As", 0.125, 0.125, 0.3143], ["As", 0.375, 0.375, 0.3143], ["As", 0.125, 0.625, 0.3143], ["As", 0.375, 0.875, 0.3143], ["As", 0.625, 0.125, 0.3143], ["As", 0.875, 0.375, 0.3143], ["As", 0.625, 0.625, 0.3143], ["As", 0.875, 0.875, 0.3143], ["In", 0.0, 0.0, 0.2694], ["In", 0.25, 0.25, 0.2694], ["In", 0.0, 0.5, 0.2694], ["In", 0.25, 0.75, 0.2694], ["In", 0.5, 0.0, 0.2694], ["In", 0.75, 0.25, 0.2694], ["In", 0.5, 0.5, 0.2694], ["In", 0.75, 0.75, 0.2694], ["As", 0.125, 0.375, 0.2245], ["As", 0.375, 0.125, 0.2245], ["As", 0.125, 0.875, 0.2245], ["As", 0.375, 0.625, 0.2245], ["As", 0.625, 0.375, 0.2245], ["As", 0.875, 0.125, 0.2245], ["As", 0.625, 0.875, 0.2245], ["As", 0.875, 0.625, 0.2245], ["In", 0.0, 0.25, 0.1796], ["In", 0.25, 0.0, 0.1796], ["In", 0.0, 0.75, 0.1796], ["In", 0.25, 0.5, 0.1796], ["In", 0.5, 0.25, 0.1796], ["In", 0.75, 0.0, 0.1796], ["In", 0.5, 0.75, 0.1796], ["In", 0.75, 0.5, 0.1796], ["As", 0.125, 0.125, 0.1347], ["As", 0.375, 0.375, 0.1347], ["As", 0.125, 0.625, 0.1347], ["As", 0.375, 0.875, 0.1347], ["As", 0.625, 0.125, 0.1347], ["As", 0.875, 0.375, 0.1347], ["As", 0.625, 0.625, 0.1347], ["As", 0.875, 0.875, 0.1347], ["In", 0.0087, 0.9981, 0.09], ["In", 0.2533, 0.244, 0.093], ["In", 0.0015, 0.4973, 0.0916], ["In", 0.2586, 0.7439, 0.0889], ["In", 0.5085, 0.9931, 0.0938], ["In", 0.7547, 0.246, 0.0915], ["In", 0.4972, 0.5102, 0.088], ["In", 0.7473, 0.7495, 0.0897], ["As", 0.1363, 0.3747, 0.0514], ["As", 0.3847, 0.1173, 0.0519], ["As", 0.1552, 0.8897, 0.0441], ["As", 0.3675, 0.6216, 0.038], ["As", 0.6431, 0.3859, 0.0491], ["As", 0.8934, 0.1352, 0.049], ["As", 0.6305, 0.8844, 0.0461], ["As", 0.8692, 0.6136, 0.0469], ["In", 0.0159, 0.2655, 0.0028], ["In", 0.3085, 0.9968, 0.995], ["In", 0.0173, 0.7454, 0.0213], ["In", 0.2384, 0.4662, 0.9922], ["In", 0.4942, 0.2679, 0.0175], ["In", 0.7703, 0.0112, 0.0072], ["In", 0.497, 0.7675, 0.0031], ["In", 0.7824, 0.4691, 0.9961], ["O", 0.6183, 0.6603, 0.8924], ["O", 0.5916, 0.2477, 0.6862], ["Si", 0.3156, 0.7794, 0.6014], ["O", 0.5141, 0.2452, 0.9572], ["Si", 0.6773, 0.9299, 0.7422], ["O", 0.8909, 0.8153, 0.8081], ["Si", 0.1189, 0.9635, 0.7796], ["O", 0.3066, 0.4621, 0.7956], ["Si", 0.2099, 0.041, 0.7043], ["Si", 0.5327, 0.8127, 0.6507], ["O", 0.9043, 0.8616, 0.4733], ["O", 0.707, 0.4514, 0.8697], ["Si", 0.0034, 0.4117, 0.9353], ["O", 0.0049, 0.2928, 0.5698], ["Si", 0.2199, 0.3626, 0.8048], ["O", 0.4578, 0.9558, 0.8841], ["O", 0.8363, 0.5895, 0.5023], ["O", 0.9307, 0.7497, 0.5406], ["Si", 0.08, 0.2044, 0.5949], ["O", 0.1175, 0.9905, 0.9241], ["Si", 0.1525, 0.4863, 0.5088], ["Si", 0.6583, 0.7303, 0.9308], ["O", 0.2294, 0.3691, 0.6857], ["Si", 0.8947, 0.9234, 0.7803], ["O", 0.6334, 0.887, 0.6337], ["Si", 0.9902, 0.352, 0.844], ["O", 0.7152, 0.7263, 0.5427], ["Si", 0.7796, 0.4933, 0.833], ["O", 0.4834, 0.086, 0.658], ["Si", 0.1202, 0.8904, 0.6454], ["O", 0.4662, 0.7641, 0.8517], ["O", 0.1889, 0.5566, 0.4697], ["O", 0.7917, 0.7346, 0.9324], ["O", 0.0606, 0.9227, 0.524], ["O", 0.1814, 0.2468, 0.6201], ["O", 0.5663, 0.2094, 0.7634], ["O", 0.1881, 0.6437, 0.9238], ["O", 0.3256, 0.1387, 0.4964], ["O", 0.7943, 0.5019, 0.7261], ["Si", 0.7064, 0.9813, 0.6558], ["Si", 0.9969, 0.816, 0.5059], ["O", 0.2472, 0.1193, 0.9633], ["O", 0.9939, 0.5447, 0.929], ["Si", 0.884, 0.4635, 0.4988], ["Si", 0.0755, 0.633, 0.9482], ["O", 0.0952, 0.0631, 0.8101], ["Si", 0.2937, 0.578, 0.9067], ["O", 0.5289, 0.1697, 0.5255], ["O", 0.2016, 0.3653, 0.5094], ["Si", 0.9211, 0.6853, 0.8073], ["O", 0.9252, 0.6432, 0.7617], ["O", 0.2178, 0.1713, 0.7053], ["Si", 0.168, 0.5736, 0.5966], ["O", 0.209, 0.3083, 0.7618], ["O", 0.1146, 0.9883, 0.6776], ["Si", 0.5536, 0.471, 0.5426], ["Si", 0.5963, 0.7049, 0.5221], ["O", 0.5719, 0.4384, 0.4975], ["Si", 0.9785, 0.0996, 0.8294], ["Si", 0.8953, 0.2571, 0.5963], ["Si", 0.1374, 0.1196, 0.937], ["O", 0.3112, 0.0903, 0.8649], ["Si", 0.6768, 0.4926, 0.7496], ["O", 0.0887, 0.1039, 0.483], ["O", 0.3223, 0.8032, 0.5544], ["O", 0.9479, 0.6129, 0.6829], ["O", 0.7124, 0.4795, 0.9442], ["Si", 0.4042, 0.871, 0.5258], ["Si", 0.6567, 0.4064, 0.911], ["O", 0.6825, 0.273, 0.9143], ["O", 0.8953, 0.763, 0.6258], ["O", 0.9748, 0.1821, 0.6253], ["Si", 0.5782, 0.1736, 0.6474], ["O", 0.1128, 0.6083, 0.993], ["O", 0.0529, 0.6197, 0.6134], ["Si", 0.6431, 0.7077, 0.7155], ["O", 0.5884, 0.0669, 0.9247], ["O", 0.1472, 0.852, 0.8023], ["O", 0.1892, 0.4597, 0.6182], ["O", 0.2732, 0.2818, 0.8367], ["Si", 0.048, 0.0552, 0.5257], ["Si", 0.8984, 0.8955, 0.6183], ["O", 0.8887, 0.4214, 0.8279], ["O", 0.8281, 0.6192, 0.8323], ["O", 0.4444, 0.9206, 0.9638], ["O", 0.9171, 0.0754, 0.5254], ["O", 0.5828, 0.706, 0.6728], ["Si", 0.0129, 0.9547, 0.8982], ["O", 0.4404, 0.7834, 0.6184], ["O", 0.4551, 0.0447, 0.7371], ["O", 0.4013, 0.2909, 0.7235], ["O", 0.5505, 0.2475, 0.6096], ["O", 0.3621, 0.2738, 0.9065], ["O", 0.8625, 0.8607, 0.994], ["O", 0.3162, 0.4695, 0.9329], ["O", 0.0466, 0.8496, 0.8726], ["Si", 0.5345, 0.2873, 0.7265], ["Si", 0.4054, 0.1262, 0.5331], ["O", 0.9114, 0.3756, 0.9692], ["Si", 0.5294, 0.0867, 0.7739], ["Si", 0.9916, 0.6902, 0.6471], ["O", 0.1013, 0.3965, 0.8228], ["O", 0.4786, 0.8807, 0.6859], ["Si", 0.2779, 0.2136, 0.8772], ["O", 0.2678, 0.5472, 0.8616], ["Si", 0.2683, 0.2861, 0.7201], ["O", 0.0431, 0.6781, 0.8281], ["O", 0.6991, 0.0343, 0.5346], ["O", 0.4573, 0.3997, 0.5626], ["O", 0.4062, 0.6481, 0.91], ["O", 0.3549, 0.9124, 0.8186], ["Si", 0.8139, 0.0579, 0.5551], ["O", 0.2407, 0.768, 0.8597], ["O", 0.335, 0.679, 0.8015], ["Si", 0.8316, 0.663, 0.5431], ["O", 0.6573, 0.4541, 0.5723], ["O", 0.3598, 0.8646, 0.4801], ["O", 0.5225, 0.4211, 0.9157], ["O", 0.8361, 0.574, 0.5787], ["O", 0.2347, 0.8673, 0.6226], ["O", 0.211, 0.9973, 0.7491], ["O", 0.8311, 0.3679, 0.6101], ["O", 0.3841, 0.3668, 0.9853], ["Si", 0.6341, 0.115, 0.5038], ["O", 0.6097, 0.6048, 0.742], ["O", 0.0265, 0.9265, 0.6142], ["O", 0.1163, 0.3806, 0.9574], ["O", 0.525, 0.8148, 0.5265], ["O", 0.8383, 0.9476, 0.5804], ["O", 0.3138, 0.9939, 0.6825], ["O", 0.4717, 0.5552, 0.8424], ["O", 0.719, 0.2094, 0.4926], ["O", 0.0023, 0.7467, 0.9534], ["O", 0.7011, 0.4769, 0.7955], ["Si", 0.2409, 0.3544, 0.6386], ["Si", 0.8836, 0.8152, 0.95], ["Si", 0.4971, 0.6523, 0.8745], ["O", 0.4738, 0.0864, 0.8168], ["O", 0.1607, 0.1974, 0.8986], ["O", 0.3682, 0.1991, 0.5709], ["O", 0.6326, 0.0047, 0.7774], ["Si", 0.4195, 0.3576, 0.9374], ["O", 0.6145, 0.8144, 0.7416], ["Si", 0.5239, 0.9515, 0.9248], ["O", 0.905, 0.9194, 0.9226], ["Si", 0.4017, 0.0118, 0.8461], ["O", 0.6165, 0.8568, 0.9248], ["O", 0.9669, 0.229, 0.8289], ["Si", 0.7875, 0.4494, 0.5758], ["O", 0.8048, 0.9114, 0.7472], ["O", 0.6083, 0.6841, 0.9709], ["O", 0.6642, 0.9936, 0.7009], ["O", 0.8343, 0.9498, 0.6553], ["O", 0.7746, 0.7077, 0.7087], ["O", 0.593, 0.4015, 0.735], ["O", 0.0076, 0.9355, 0.7561], ["Si", 0.1182, 0.7827, 0.8413], ["O", 0.6249, 0.6761, 0.4756], ["O", 0.8074, 0.1745, 0.5778], ["O", 0.2658, 0.6582, 0.607], ["O", 0.413, 0.9945, 0.5423], ["O", 0.9899, 0.3598, 0.8918], ["O", 0.8816, 0.0343, 0.8063], ["Si", 0.3477, 0.5594, 0.8233], ["O", 0.0796, 0.7765, 0.6657], ["O", 0.8351, 0.3967, 0.5352], ["O", 0.9733, 0.0596, 0.8741], ["O", 0.1651, 0.5537, 0.5495], ["Si", 0.4377, 0.2964, 0.5916], ["Si", 0.8645, 0.6151, 0.72], ["Si", 0.627, 0.1824, 0.9435], ["O", 0.5931, 0.0398, 0.4684], ["O", 0.111, 0.1073, 0.5636], ["Si", 0.4402, 0.0046, 0.6919], ["O", 0.0173, 0.4779, 0.4996], ["O", 0.6863, 0.1016, 0.6375], ["O", 0.5298, 0.6042, 0.5424], ["O", 0.0867, 0.7404, 0.4861], ["O", 0.8634, 0.4094, 0.4568], ["Si", 0.3483, 0.7849, 0.8311], ["O", 0.369, 0.3414, 0.6289], ["O", 0.699, 0.1501, 0.9815], ["O", 0.0285, 0.1543, 0.9598]]}, "structure_after_r2scan": {"lattice_angstrom": [[12.219, 0.0, 0.0], [0.0, 12.219, 0.0], [0.0, 0.0, 34.018]], "sites_fractional": [["In", 0.9883, 0.9973, 0.4411], ["In", 0.1992, 0.2386, 0.4712], ["In", 0.0253, 0.51, 0.4325], ["In", 0.2246, 0.7382, 0.4581], ["In", 0.4543, 0.9831, 0.4408], ["In", 0.7495, 0.2823, 0.4409], ["In", 0.527, 0.5325, 0.4484], ["In", 0.7588, 0.7583, 0.4482], ["As", 0.1362, 0.3508, 0.4044], ["As", 0.3458, 0.1358, 0.4053], ["As", 0.1322, 0.8756, 0.4042], ["As", 0.3684, 0.6326, 0.4096], ["As", 0.6123, 0.3887, 0.3983], ["As", 0.863, 0.1301, 0.4026], ["As", 0.6179, 0.8713, 0.4048], ["As", 0.8793, 0.6363, 0.4005], ["In", 0.9981, 0.2456, 0.3584], ["In", 0.2507, 0.0025, 0.3578], ["In", 0.0073, 0.7599, 0.3575], ["In", 0.2552, 0.4973, 0.3617], ["In", 0.4885, 0.2399, 0.3603], ["In", 0.7422, 0.9959, 0.3594], ["In", 0.4968, 0.745, 0.3598], ["In", 0.7527, 0.5029, 0.3578], ["As", 0.125, 0.125, 0.3143], ["As", 0.375, 0.375, 0.3143], ["As", 0.125, 0.625, 0.3143], ["As", 0.375, 0.875, 0.3143], ["As", 0.625, 0.125, 0.3143], ["As", 0.875, 0.375, 0.3143], ["As", 0.625, 0.625, 0.3143], ["As", 0.875, 0.875, 0.3143], ["In", 0.0, 0.0, 0.2694], ["In", 0.25, 0.25, 0.2694], ["In", 0.0, 0.5, 0.2694], ["In", 0.25, 0.75, 0.2694], ["In", 0.5, 0.0, 0.2694], ["In", 0.75, 0.25, 0.2694], ["In", 0.5, 0.5, 0.2694], ["In", 0.75, 0.75, 0.2694], ["As", 0.125, 0.375, 0.2245], ["As", 0.375, 0.125, 0.2245], ["As", 0.125, 0.875, 0.2245], ["As", 0.375, 0.625, 0.2245], ["As", 0.625, 0.375, 0.2245], ["As", 0.875, 0.125, 0.2245], ["As", 0.625, 0.875, 0.2245], ["As", 0.875, 0.625, 0.2245], ["In", 0.0, 0.25, 0.1796], ["In", 0.25, 0.0, 0.1796], ["In", 0.0, 0.75, 0.1796], ["In", 0.25, 0.5, 0.1796], ["In", 0.5, 0.25, 0.1796], ["In", 0.75, 0.0, 0.1796], ["In", 0.5, 0.75, 0.1796], ["In", 0.75, 0.5, 0.1796], ["As", 0.125, 0.125, 0.1347], ["As", 0.375, 0.375, 0.1347], ["As", 0.125, 0.625, 0.1347], ["As", 0.375, 0.875, 0.1347], ["As", 0.625, 0.125, 0.1347], ["As", 0.875, 0.375, 0.1347], ["As", 0.625, 0.625, 0.1347], ["As", 0.875, 0.875, 0.1347], ["In", 0.0049, 0.0011, 0.0891], ["In", 0.2505, 0.2463, 0.0919], ["In", 0.998, 0.5004, 0.0905], ["In", 0.2558, 0.7452, 0.0879], ["In", 0.5066, 0.995, 0.0926], ["In", 0.7509, 0.2486, 0.0907], ["In", 0.4943, 0.5121, 0.0869], ["In", 0.7453, 0.7504, 0.0888], ["As", 0.1291, 0.3739, 0.0497], ["As", 0.3782, 0.1161, 0.0501], ["As", 0.1478, 0.8883, 0.0424], ["As", 0.3612, 0.62, 0.0363], ["As", 0.6363, 0.3851, 0.0466], ["As", 0.8859, 0.135, 0.0472], ["As", 0.6265, 0.883, 0.0443], ["As", 0.862, 0.6117, 0.0443], ["In", 0.0073, 0.2653, 0.0004], ["In", 0.3008, 0.9921, 0.9937], ["In", 0.0069, 0.7471, 0.0182], ["In", 0.2266, 0.4637, 0.9895], ["In", 0.4862, 0.2666, 0.0148], ["In", 0.7634, 0.0106, 0.0047], ["In", 0.4901, 0.7672, 0.0011], ["In", 0.7716, 0.4681, 0.9924], ["O", 0.6047, 0.6607, 0.8884], ["O", 0.571, 0.2518, 0.6874], ["Si", 0.2942, 0.7857, 0.6002], ["O", 0.5019, 0.2416, 0.9544], ["Si", 0.6572, 0.9422, 0.7402], ["O", 0.8645, 0.8108, 0.8024], ["Si", 0.1025, 0.9557, 0.7755], ["O", 0.2922, 0.4589, 0.7936], ["Si", 0.185, 0.0464, 0.701], ["Si", 0.5082, 0.8218, 0.6506], ["O", 0.8961, 0.8606, 0.4729], ["O", 0.688, 0.4483, 0.8659], ["Si", 0.9903, 0.4083, 0.9321], ["O", 0.9831, 0.291, 0.5667], ["Si", 0.2, 0.365, 0.8036], ["O", 0.4381, 0.954, 0.8823], ["O", 0.8229, 0.5974, 0.5006], ["O", 0.9177, 0.7518, 0.5406], ["Si", 0.0588, 0.207, 0.5934], ["O", 0.1022, 0.9843, 0.9205], ["Si", 0.1382, 0.4901, 0.5079], ["Si", 0.6453, 0.7293, 0.9271], ["O", 0.2006, 0.3742, 0.6845], ["Si", 0.8755, 0.9237, 0.7774], ["O", 0.6063, 0.8966, 0.632], ["Si", 0.9743, 0.3512, 0.8407], ["O", 0.7009, 0.7298, 0.5418], ["Si", 0.7603, 0.4874, 0.8289], ["O", 0.4654, 0.0942, 0.6557], ["Si", 0.0945, 0.8932, 0.6426], ["O", 0.4463, 0.7631, 0.8493], ["O", 0.1777, 0.5579, 0.4686], ["O", 0.7788, 0.7315, 0.9294], ["O", 0.0503, 0.9234, 0.524], ["O", 0.1579, 0.254, 0.6185], ["O", 0.5342, 0.223, 0.7639], ["O", 0.1767, 0.6397, 0.9214], ["O", 0.3199, 0.1487, 0.4955], ["O", 0.7618, 0.5065, 0.7207], ["Si", 0.683, 0.9894, 0.6533], ["Si", 0.9867, 0.8163, 0.5063], ["O", 0.2421, 0.1075, 0.9585], ["O", 0.9816, 0.5415, 0.9265], ["Si", 0.8704, 0.4707, 0.4968], ["Si", 0.0637, 0.6296, 0.9456], ["O", 0.0816, 0.0507, 0.8081], ["Si", 0.2818, 0.5738, 0.9043], ["O", 0.5209, 0.1744, 0.5267], ["O", 0.1851, 0.3684, 0.5095], ["Si", 0.899, 0.6819, 0.803], ["O", 0.9035, 0.6366, 0.7577], ["O", 0.1834, 0.1765, 0.7043], ["Si", 0.1471, 0.58, 0.595], ["O", 0.1847, 0.3112, 0.7608], ["O", 0.0909, 0.9911, 0.6745], ["Si", 0.5334, 0.4767, 0.5421], ["Si", 0.5815, 0.7092, 0.5214], ["O", 0.5484, 0.4408, 0.4972], ["Si", 0.9677, 0.0975, 0.8267], ["Si", 0.8731, 0.255, 0.593], ["Si", 0.127, 0.1109, 0.9355], ["O", 0.2901, 0.0884, 0.8628], ["Si", 0.6485, 0.4983, 0.7469], ["O", 0.0808, 0.1038, 0.483], ["O", 0.3067, 0.8107, 0.5534], ["O", 0.9192, 0.6143, 0.6787], ["O", 0.6999, 0.4765, 0.9405], ["Si", 0.391, 0.8771, 0.5252], ["Si", 0.6424, 0.4028, 0.9078], ["O", 0.6696, 0.27, 0.9111], ["O", 0.869, 0.7654, 0.6225], ["O", 0.9522, 0.1824, 0.6227], ["Si", 0.5598, 0.1834, 0.6472], ["O", 0.1006, 0.6063, 0.9905], ["O", 0.03, 0.6253, 0.6102], ["Si", 0.6211, 0.718, 0.716], ["O", 0.5744, 0.0652, 0.9203], ["O", 0.1343, 0.84, 0.7949], ["O", 0.1668, 0.4671, 0.6173], ["O", 0.2482, 0.2813, 0.8356], ["Si", 0.0368, 0.0557, 0.5253], ["Si", 0.8729, 0.8977, 0.6149], ["O", 0.8671, 0.4114, 0.8243], ["O", 0.8092, 0.6129, 0.8283], ["O", 0.4368, 0.9181, 0.9618], ["O", 0.9056, 0.0742, 0.523], ["O", 0.5598, 0.717, 0.6735], ["Si", 0.9977, 0.9553, 0.8936], ["O", 0.417, 0.7889, 0.6185], ["O", 0.432, 0.0558, 0.735], ["O", 0.3727, 0.2923, 0.7198], ["O", 0.5323, 0.2626, 0.6108], ["O", 0.3486, 0.2703, 0.9036], ["O", 0.8547, 0.8603, 0.9897], ["O", 0.3037, 0.4649, 0.9302], ["O", 0.0287, 0.86, 0.863], ["Si", 0.5051, 0.2959, 0.7255], ["Si", 0.3964, 0.1331, 0.533], ["O", 0.8991, 0.3711, 0.9661], ["Si", 0.5053, 0.0966, 0.7724], ["Si", 0.9657, 0.6932, 0.644], ["O", 0.0829, 0.4064, 0.8209], ["O", 0.4513, 0.8907, 0.6852], ["Si", 0.2595, 0.2118, 0.8757], ["O", 0.2556, 0.5446, 0.8591], ["Si", 0.2393, 0.2895, 0.7185], ["O", 0.0205, 0.6773, 0.8242], ["O", 0.6879, 0.0352, 0.5255], ["O", 0.4362, 0.4094, 0.5633], ["O", 0.3939, 0.6443, 0.9074], ["O", 0.3344, 0.911, 0.8167], ["Si", 0.7971, 0.0566, 0.5501], ["O", 0.219, 0.7648, 0.8561], ["O", 0.3183, 0.6767, 0.7987], ["Si", 0.8172, 0.6665, 0.5427], ["O", 0.6392, 0.4587, 0.5703], ["O", 0.3488, 0.8702, 0.4793], ["O", 0.5087, 0.4172, 0.913], ["O", 0.8198, 0.575, 0.5774], ["O", 0.2104, 0.8722, 0.6205], ["O", 0.1916, 0.9942, 0.7445], ["O", 0.8097, 0.3658, 0.6068], ["O", 0.3722, 0.3627, 0.9827], ["Si", 0.623, 0.1305, 0.5005], ["O", 0.5879, 0.6159, 0.7431], ["O", 0.0012, 0.9286, 0.6111], ["O", 0.103, 0.3776, 0.9545], ["O", 0.5118, 0.8202, 0.5257], ["O", 0.8139, 0.9468, 0.5763], ["O", 0.2916, 0.0138, 0.6776], ["O", 0.4585, 0.5548, 0.8389], ["O", 0.7093, 0.227, 0.4937], ["O", 0.9911, 0.7439, 0.9495], ["O", 0.6816, 0.4715, 0.7913], ["Si", 0.2165, 0.361, 0.6376], ["Si", 0.8723, 0.8121, 0.9459], ["Si", 0.4827, 0.6516, 0.8713], ["O", 0.4518, 0.0861, 0.8153], ["O", 0.1445, 0.1952, 0.8985], ["O", 0.3559, 0.2045, 0.5707], ["O", 0.6135, 0.0212, 0.7742], ["Si", 0.4067, 0.3531, 0.9347], ["O", 0.5947, 0.8264, 0.7414], ["Si", 0.5107, 0.9495, 0.9217], ["O", 0.8908, 0.9132, 0.9169], ["Si", 0.3811, 0.0098, 0.8444], ["O", 0.6045, 0.8558, 0.9207], ["O", 0.967, 0.2277, 0.8238], ["Si", 0.769, 0.4513, 0.5734], ["O", 0.785, 0.9257, 0.7443], ["O", 0.5961, 0.6827, 0.9672], ["O", 0.6416, 0.001, 0.6983], ["O", 0.8097, 0.954, 0.6516], ["O", 0.7523, 0.7155, 0.7083], ["O", 0.5559, 0.4151, 0.7322], ["O", 0.9886, 0.931, 0.7532], ["Si", 0.0995, 0.7805, 0.8355], ["O", 0.6109, 0.6784, 0.4752], ["O", 0.787, 0.1719, 0.5736], ["O", 0.244, 0.6648, 0.6055], ["O", 0.4015, 0.0008, 0.5412], ["O", 0.9732, 0.3574, 0.8886], ["O", 0.8685, 0.0326, 0.8048], ["Si", 0.3339, 0.5577, 0.8205], ["O", 0.0525, 0.7799, 0.663], ["O", 0.8175, 0.4035, 0.5322], ["O", 0.9589, 0.0659, 0.8724], ["O", 0.1496, 0.5588, 0.5482], ["Si", 0.4181, 0.3054, 0.5921], ["Si", 0.8379, 0.6165, 0.7165], ["Si", 0.6144, 0.1787, 0.9401], ["O", 0.5799, 0.0777, 0.4604], ["O", 0.096, 0.109, 0.5635], ["Si", 0.4168, 0.0164, 0.6897], ["O", 0.0033, 0.4838, 0.4984], ["O", 0.6674, 0.1119, 0.6361], ["O", 0.5124, 0.6103, 0.5415], ["O", 0.0771, 0.7402, 0.4872], ["O", 0.8523, 0.4178, 0.4544], ["Si", 0.3286, 0.7827, 0.8284], ["O", 0.3449, 0.3473, 0.6287], ["O", 0.6861, 0.1448, 0.978], ["O", 0.0231, 0.1428, 0.9616]]}, "definitions": "The barrier for holes is the channel's valence edge less the insulator's, and that for electrons is the insulator's conduction edge less the channel's. By our own rule, the glass's valence edge passes over one filled level for every 20 anions, which in oxides usually puts it 0.2 to 0.7 eV under the highest, and with nitrogen can put it further. Its conduction edge passes over up to as many empty levels that are spread over fewer than ten atoms.", "run_times": ["r²SCAN and HSE06 on the channel's crystal in our DFT code (8 atoms): 52 s on 16 vCPUs (AMD EPYC).", "melt, quench and vibrations of the glass with PET-MAD, 6 runs (117 atoms): 2,438 to 2,602 s each on 4 vCPUs (AMD EPYC).", "r²SCAN relaxation of the glass in our DFT code, 6 runs (117 atoms): 114 to 294 s each on 16 vCPUs (AMD EPYC, Intel Xeon).", "levels of the glass in our DFT code, once with HSE06 and twice with dielectric-dependent PBE0, 6 runs (117 atoms): 205 to 374 s each on 16 vCPUs (AMD EPYC, Intel Xeon).", "melt and quench of the insulator on the channel with PET-MAD, 10 runs (271 atoms): 592 to 1,949 s each on 16 vCPUs (AMD EPYC, Intel Xeon).", "r²SCAN relaxation of the stack in our DFT code, 10 runs (271 atoms): 234 to 738 s each on 16 vCPUs (AMD EPYC, Intel Xeon)."]}